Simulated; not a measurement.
{"formula": "YCo2CP", "space_group": "Cmcm", "property": "band gap", "method": {"name": "HSE06, without phonons or spin–orbit coupling", "program": "dft", "known_error": "In our tests HSE06 closed several narrow gaps, of up to 0.3 eV, and an optical one of 0.75 eV. A zero can also be false where the real crystal has a lower symmetry."}, "notes": ["The run keeps the crystal's symmetry, so it could miss a gap that needs orbitals or charges to order.", "The remaining notes are on the crystal's structure and ground state.", "r²SCAN puts the magnetic metals Cr, Fe and Co too low in energy beside many of their compounds, so one that has been made can seem unstable, most of all where that element is among its competing phases."], "caution": "Some of these results are doubtful; see the notes after them.", "structure": {"cell": {"a": 3.659, "b": 10.411, "c": 6.585}, "sites": [["Y", "4c", 0, 0.4542, 0.25], ["Co", "8f", 0, 0.1664, 0.0552], ["C", "4a", 0, 0, 0], ["P", "4c", 0, 0.7301, 0.25]], "relaxed_in": "r²SCAN", "starting_structure": "a calculated one, made by putting other elements into a structure from the Materials Project or the Crystallography Open Database and relaxing it with the learned potential PET-OMat"}, "values": {"band_gap_eV": 0.0, "sizes_of_the_largest_moments_within_atomic_spheres_μB": {"Co": 1.41}}, "ground_state": {"method": "r²SCAN", "program": "dft", "energy_above_hull_meV_per_atom": 110, "band_gap_eV": 0.0, "magnetic_order": "antiferromagnetic"}, "notes_on_the_results": {"notes": ["The moments change markedly in HSE06: one on Co is 1.41 μB, against 0.47 μB in r²SCAN.", "In a metal a hybrid usually overstates the moments of d electrons, so the larger moment needn't be the right one.", "The remaining notes are on the crystal's structure and ground state.", "DFT often gives a metal weak moments that the real one lacks, so this one's may not be real."]}, "run_times": {"this_property": ["HSE06 single point with band energies (20 atoms, 72 k-points, bands at 14 k-points, spin-polarised): 2.5 min on 16 vCPUs (AMD EPYC).", "HSE06 single point (20 atoms, 72 k-points, spin-polarised): 87 s on 16 vCPUs (AMD EPYC).", "Together these used 63 vCPU-minutes."]}}